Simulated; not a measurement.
{"formula": "FeNi2PdPt", "space_group": "P2_1/m", "property": "Bader charges", "method": {"name": "r²SCAN, with Bader's analysis of the density", "program": "our DFT code", "known_error": "In our tests on over 100 crystals, our DFT code's and VASP's mean charges of an element differed by 0.01 e in the median, and by about 0.3 e at most, in perchlorates, where our DFT code's match a calculation with all the electrons."}, "notes": ["Sites are numbered by element in the order of the structure's list, and are given only where an element's atoms differ by 0.05 e or more.", "A Bader charge is not an oxidation state: in a salt it's usually smaller, and in an alloy it also counts how the atoms share the space.", "Our own script averages the atoms' charges, and gives any maximum of the density on a bond between two like atoms of a non-metal or metalloid to those atoms.", "Electrons between the atoms, as in an electride, count as an atom's unless the density has a maximum there.", "The values leave out spin–orbit coupling.", "The remaining notes are on the crystal's structure and ground state.", "r²SCAN puts the magnetic metals Cr, Fe and Co too low in energy beside many of their compounds, so one that has been made can seem unstable, most of all where that element is among its competing phases.", "r²SCAN can give a metal moments that are too large, or that the real one lacks, and can choose the wrong order."], "structure": {"cell": {"a": 4.463, "b": 4.265, "c": 7.104, "beta": 107.99}, "sites": [["Fe", "2e", 0.237, 0.25, 0.3195], ["Ni", "2e", 0.4093, 0.25, 0.6765], ["Ni", "2e", 0.8293, 0.25, 0.497], ["Pd", "2e", 0.6184, 0.25, 0.1184], ["Pt", "2e", -0.0011, 0.25, 0.8736]], "relaxed_in": "r²SCAN", "starting_structure": "a calculated one from the Alexandria database"}, "values": {"mean_charges_e": {"Fe": 0.7, "Ni": 0.03, "Pd": -0.2, "Pt": -0.56}, "charges_of_unlike_sites_e": {"Ni1": 0.08, "Ni2": -0.02}, "mean_basin_volumes_Å3": {"Fe": 10.1, "Ni": 11.1, "Pd": 14.7, "Pt": 17.2}}, "ground_state": {"method": "r²SCAN", "program": "our DFT code", "energy_above_hull_meV_per_atom": 100, "magnetic_order": "ferromagnetic"}, "repeats": [{"of": "Bader's analysis", "report": ["The program critic2 divided VASP's r²SCAN density of our DFT code's structure among the atoms by Bader's method.", "Bader charges, in e, as each element's mean: Fe +0.69, Ni +0.03, Pd −0.20 and Pt −0.56.", "Where an element's atoms differ, their charges by site are: Ni1 +0.09 and Ni2 −0.02."]}], "run_times": {"this_property": ["Our DFT code, r²SCAN single point with Bader charges (10 atoms, 672 k-points, spin-polarised): 2.6 min on 16 vCPUs (Intel Xeon)."]}}